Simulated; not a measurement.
{"formula": "Cd2TeSe", "space_group": "P3m1", "property": "electric field gradients and quadrupole couplings", "method": {"name": "r²SCAN+rVV10", "program": "dft", "known_error": "In our tests on 74 crystals, 83 quadrupole couplings of various elements lay typically 10% from the measured ones, and within 25% four times in five, though small ones can be far off."}, "notes": ["The gradients are for atoms at rest. Vzz is the tensor's principal value of largest size. A site's number counts its element's sites in the structure's order.", "Spin–orbit coupling is left out, which can move the gradients at and beside Te. In our tests it moved some heavy elements' by next to nothing, and Bi's in Bi₂Se₃ by over half.", "The remaining notes are on the crystal's structure and ground state.", "Without spin–orbit coupling, a narrow gap in r²SCAN+rVV10 of a compound of Sb, Te, Hg or Tl can be too wide as well as too narrow.", "With spin–orbit coupling a gap in r²SCAN+rVV10 is usually too narrow, so it needn't be nearer the real one than the gap without."], "caution": "The crystal's structure or ground state is in some doubt; see the notes after the results.", "values": {"sites": {"Cd1": {"Vzz_1e21_V_per_m2": 0.81, "asymmetry": 0.0, "Vzz_axis": "along c (towards a neighbouring Te)"}, "Cd2": {"Vzz_1e21_V_per_m2": -0.88, "asymmetry": 0.0, "Vzz_axis": "along c (towards a neighbouring Se)"}, "Te": {"Vzz_1e21_V_per_m2": 7.07, "asymmetry": 0.0}, "Se": {"Vzz_1e21_V_per_m2": -3.0, "asymmetry": 0.0}}}, "structure": {"cell": {"a": 4.459, "c": 7.303}, "sites": [["Cd", "1a", 0, 0, 0], ["Cd", "1b", "1/3", "2/3", 0.4678], ["Te", "1a", 0, 0, 0.613], ["Se", "1b", "1/3", "2/3", 0.1059]], "relaxed_in": "r²SCAN+rVV10", "starting_structure": "a calculated one from the Materials Project"}, "ground_state": {"method": "r²SCAN+rVV10", "program": "dft", "energy_above_hull_meV_per_atom": 21, "magnetic_order": "none"}, "notes_on_the_results": {"notes": ["The remaining notes are on the crystal's structure and ground state.", "Another structure of this formula, one from the Materials Project in space group P-4m2, lies 6 meV per atom below the crystal."]}, "run_times": {"this_property": ["r²SCAN+rVV10 single point with electric field gradients (4 atoms, 375 k-points): 10 s on 4 vCPUs (AMD EPYC)."]}}